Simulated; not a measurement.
{"formula": "YNb2O5N", "space_group": "P1", "property": "effective masses", "method": {"name": "r²SCAN without spin–orbit coupling or phonons, as the bare bands' conductivity masses, averaged over each edge's carriers at 300 K", "program": "The DFT code and BoltzTraP2 26.3.1"}, "notes": ["A carrier's mass is the harmonic mean over directions.", "The distance to the next band is the least at one k-point, among the states within 0.1 eV of the edge.", "Values are capped at 50 mₑ. A heavier mass is only rough, and the interpolation's noise can make it far too light.", "Coordinates of k are in the reciprocal axes of the conventional cell.", "The remaining notes are on the crystal's structure and ground state.", "The gap in r²SCAN is typically 20 to 30% too narrow, by our tests."], "caution": "Some of these results are doubtful; see the notes after them.", "values": {"electron_mass_mₑ": 6.3, "electron_masses_by_direction_mₑ": {"at 2° from the normal to the bc plane": 3.7, "along b": 5.4, "at 2° from c": 47}, "electron_density_of_states_mass_mₑ": 7.3, "effective_density_of_conduction_states_at_300_K_per_cm3": 5e+20, "conduction_bottom_at": "zone-boundary point k = (0, 0, 0.5)", "distance_to_the_next_conduction_band_eV": 0.02, "hole_mass_mₑ": 2.8, "hole_masses_by_direction_mₑ": {"along b": 0.95, "at 3° from the normal to the bc plane": "over 50", "at 3° from c": "over 50"}, "hole_density_of_states_mass_mₑ": 6.3, "effective_density_of_valence_states_at_300_K_per_cm3": 4e+20, "valence_top_at": "Γ", "distance_to_the_next_valence_band_eV": 0.05}, "structure": {"cell": {"a": 5.247, "b": 5.651, "c": 14.889, "alpha": 90.03, "beta": 89.9, "gamma": 89.58}, "sites": [["Y", "1a", 0, 0, 0], ["Y", "1a", -0.0007, 0.5036, 0.4956], ["Y", "1a", 0.4774, 0.9722, 0.4978], ["Y", "1a", 0.4821, 0.4719, 0.9998], ["Nb", "1a", 0.0491, 0.5434, 0.8291], ["Nb", "1a", 0.0604, 0.0406, 0.659], ["Nb", "1a", 0.4412, 0.4334, 0.3247], ["Nb", "1a", 0.441, 0.9338, 0.1699], ["Nb", "1a", 0.5343, 0.4213, 0.6566], ["Nb", "1a", 0.5589, 0.9217, 0.833], ["Nb", "1a", 0.9214, 0.5497, 0.1638], ["Nb", "1a", 0.9215, 0.05, 0.3307], ["O", "1a", 0.1087, 0.877, 0.2386], ["O", "1a", 0.1105, 0.3779, 0.2537], ["O", "1a", 0.158, 0.3235, 0.9126], ["O", "1a", 0.1982, 0.6798, 0.088], ["O", "1a", 0.2781, 0.7952, 0.9072], ["O", "1a", 0.2007, 0.1793, 0.4034], ["O", "1a", 0.3233, 0.1504, 0.0821], ["O", "1a", 0.3219, 0.6518, 0.4095], ["O", "1a", 0.3756, 0.5962, 0.7597], ["O", "1a", 0.3815, 0.0921, 0.7443], ["O", "1a", 0.659, 0.1435, 0.9148], ["O", "1a", 0.6606, 0.6444, 0.58], ["O", "1a", 0.7572, 0.1674, 0.5937], ["O", "1a", 0.7743, 0.666, 0.9084], ["O", "1a", 0.7096, 0.3067, 0.4061], ["O", "1a", 0.7096, 0.8064, 0.0871], ["O", "1a", 0.8183, 0.8294, 0.4117], ["O", "1a", 0.8212, 0.328, 0.0813], ["O", "1a", 0.864, 0.3727, 0.7457], ["O", "1a", 0.8806, 0.8649, 0.764], ["N", "1a", 0.1589, 0.8125, 0.5852], ["N", "1a", 0.264, 0.2926, 0.5917], ["N", "1a", 0.6078, 0.6205, 0.2368], ["N", "1a", 0.6102, 0.121, 0.255]], "relaxed_in": "r²SCAN", "starting_structure": "a calculated one from the Materials Project"}, "ground_state": {"method": "r²SCAN", "program": "dft", "energy_above_hull_meV_per_atom": 59, "magnetic_order": "none"}, "notes_on_the_results": {"notes": ["The valence band comes within 0.02 eV of its top at the zone-boundary point k = (0, 0, 0.5) too.", "Holes, whose edge lies at Γ: 0.95 mₑ along b, 60 at 3° from the normal to the bc plane and 150 at 3° from c, with a harmonic mean of 2.79. Their band comes within 0.02 eV of that edge at the zone-boundary point k = (0, 0, 0.5), where the gap counts as direct. Their density-of-states mass, with all bands and valleys, is 6.30 mₑ. At the edge's own wavevector, the next band lies 0.23 eV lower. Among the states within 0.1 eV of the edge, that vertical distance falls to about 0.05 eV."], "on_the_method": {"known_error": "We have no test on bands as narrow as its electrons', whose masses depend strongly on the functional, and whose real carriers often hop as small polarons, while in our tests the holes' masses of nine semiconductors were 13% off HSE06's."}}, "run_times": {"this_property": ["r²SCAN single point with band energies, 6 runs (36 atoms, 24 k-points): from 12 s (bands at 1 k-point) to 3.0 min (bands at 320 k-points) on 16 vCPUs (AMD EPYC), summing to 10 min.", "BoltzTraP2, band interpolation and Boltzmann transport (36 atoms, 11 bands, 588 irreducible k-points): 9 s on 4 vCPUs (AMD EPYC).", "Together these used 2.8 vCPU-hours."]}}